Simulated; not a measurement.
{"formula": "CaNb2O6", "space_group": "P-31m", "property": "refractive index and optical absorption", "method": {"name": "r²SCAN by independent particles, moved to HSE06's gap, without excitons, local fields, phonons or spin–orbit coupling", "program": "dft", "known_error": "In our tests on 54 crystals with direct gaps over 1.2 eV, it missed the refractive index measured below the gap by 3% on average, while Abbe numbers were about a quarter too high, and absorption near the edge was often only half the measured."}, "notes": ["The onsets share the error of HSE06's gap. In our tests on 35 oxides of early transition metals to which it gave over 4 eV, HSE06's gap was always wider than the measured one, mostly an edge of absorption, by 1.0 eV on average.", "The remaining notes are on the crystal's structure and ground state.", "In a wide-gap oxide of Ti, V, Nb, Ta, Mo or W, the gap in r²SCAN is typically 0 to 15% below the measured edge of absorption, by our tests."], "structure": {"cell": {"a": 5.276, "c": 4.953}, "sites": [["Ca", "1a", 0, 0, 0], ["Nb", "2d", "1/3", "2/3", 0.5], ["O", "6k", 0.3695, 0, 0.2829]], "relaxed_in": "r²SCAN", "starting_structure": "a calculated one from the Open Quantum Materials Database"}, "values": {"refractive_index_at_long_wavelengths": 2.08, "electronic_permittivity": 4.33, "refractive_index_at_589_nm": 2.14, "refractive_index_at_589_nm_by_polarisation": {"across c": 2.2, "along c": 2.0}, "birefringence_at_long_wavelengths": 0.175, "birefringence_at_589_nm": 0.193, "abbe_number": 28, "onset_of_direct_absorption_at_1_per_μm_eV": 5.19, "onset_above_band_gap_eV": 0.02, "onset_of_direct_absorption_at_10_per_μm_eV": 5.36, "direct_absorption_at_589_nm_per_μm": 0, "efficiency_of_an_ideal_solar_cell_0.5_μm_thick_by_direct_absorption_percent": 0.0}, "measured": ["Measured on CaNb2O6 (Pbcn): refractive index 2.19 (along c, immersion in S-Se melts).", "Measured on CaNb2O6 (Pbcn): refractive index 2.1 (along b, immersion in S-Se melts).", "Measured on Ca(NbO3)2 (fersmite, Pbcn): refractive index 2.07 (single crystal, least principal value).", "Measured on Ca(NbO3)2 (fersmite, Pbcn): refractive index 2.1 (single crystal, middle principal value).", "Measured on CaNb2O6 (fersmite, Pbcn): refractive index 2.19 (at 589 nm, greatest principal value, natural mineral, about 6 wt% rare-earth oxides and 2 wt% TiO2)."], "ground_state": {"method": "r²SCAN", "program": "dft", "energy_above_hull_meV_per_atom": 47, "magnetic_order": "none"}, "notes_on_the_results": {"notes": ["Every transition is moved up by 1.07 eV, which makes the least direct gap 5.17 eV, as in HSE06. That is also its band gap.", "The transition across r²SCAN's least direct gap, at M, is weak: its Kane energy 2|p|²/m is 0.25 eV, as a mean over polarisations (0.20 across c and 0.34 along c). The first transition at that point whose mean Kane energy is 1 eV or more lies 0.47 eV higher.", "The polarisations' onsets lie close together: their spread, from where one reaches 1 per μm to where all do, is 0.04 eV.", "Up to 12 eV, the mean ε₂, smoothed, has peaks of 8.3 at 6.2 eV, 6.0 at 9.4 eV and 5.7 at 10.5 eV.", "The remaining notes are on the crystal's structure and ground state.", "The crystal lies 47 meV per atom above another structure of this formula, a measured one (COD 9000191) in space group Pbcn."]}, "run_times": {"this_property": ["HSE06 single point (9 atoms, 4×4×4 k-mesh): 14 s on 16 vCPUs (AMD EPYC).", "r²SCAN single point with independent-particle optics, 2 runs (9 atoms, 150 k-points): 10 s (1 k-point for the optics, 31 empty bands) and 2.6 min (42 empty bands) on 4 vCPUs (Intel Xeon).", "Together these used 15 vCPU-minutes."]}}